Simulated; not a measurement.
{"formula": "KTl2BiBr6", "space_group": "R3", "property": "Bader charges", "method": {"name": "r²SCAN+rVV10, with Bader's analysis of the density", "program": "our DFT code", "known_error": "In our tests on over 100 crystals, our DFT code's and VASP's mean charges of an element differed by 0.01 e in the median, and by about 0.3 e at most, in perchlorates, where our DFT code's match a calculation with all the electrons."}, "notes": ["A Bader charge is not an oxidation state: in a salt it's usually smaller, and in an alloy it also counts how the atoms share the space.", "Our own script averages the atoms' charges, and gives any maximum of the density on a bond between two like atoms of a non-metal or metalloid to those atoms.", "The values leave out spin–orbit coupling.", "The remaining notes are on the crystal's structure and ground state.", "Without spin–orbit coupling, the gap in r²SCAN+rVV10 of a compound of Pb, Bi or Po can be far wider than the real one, as it is in PbTe and Bi₂Te₃.", "With spin–orbit coupling a gap in r²SCAN+rVV10 is usually too narrow, so it needn't be nearer the real one than the gap without."], "caution": "The crystal's structure or ground state is in some doubt; see the notes after the results.", "structure": {"cell": {"a": 8.225, "c": 19.026}, "sites": [["K", "3a", 0, 0, 0], ["Tl", "3a", 0, 0, 0.2212], ["Tl", "3a", 0, 0, 0.7373], ["Bi", "3a", 0, 0, 0.5134], ["Br", "9b", 0.0184, 0.738, 0.6071], ["Br", "9b", 0.0681, 0.3426, 0.1021]], "relaxed_in": "r²SCAN+rVV10", "starting_structure": "a calculated one from the Alexandria database"}, "values": {"mean_charges_e": {"K": 0.84, "Tl": 0.71, "Bi": 1.55, "Br": -0.64}, "mean_basin_volumes_Å3": {"K": 21.2, "Tl": 35.5, "Bi": 22.0, "Br": 41.7}}, "ground_state": {"method": "r²SCAN+rVV10", "program": "our DFT code", "energy_above_hull_meV_per_atom": 53, "magnetic_order": "none"}, "notes_on_the_results": {"notes": ["The remaining notes are on the crystal's structure and ground state.", "The crystal's relaxation moved far from the starting structure."]}, "run_times": {"this_property": ["Our DFT code, r²SCAN+rVV10 single point with Bader charges (10 atoms, 5×5×5 k-mesh): 64 s on 4 vCPUs (Intel Xeon)."]}}